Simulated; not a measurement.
{"formula": "CaBiTi(PO4)3", "space_group": "R3c", "property": "band gap", "method": {"name": "HSE06, without phonons or spin–orbit coupling, but for the values that name the coupling", "program": "dft", "known_error": "In our tests on 25 oxides of early transition metals to which it gave 2 to 4 eV, HSE06 missed the measured gap, mostly an edge of absorption, by 0.4 eV on average, and was usually too wide."}, "notes": ["The change that spin–orbit coupling makes to the gap is from HSE06 made self-consistent with it.", "Coordinates of k are in the reciprocal axes of the conventional cell."], "caution": "The crystal's structure or ground state is in some doubt; see the notes after the results.", "values": {"band_gap_eV": 2.77, "gap_type": "direct", "valence_top_at": "Γ", "conduction_bottom_at": "Γ", "least_direct_gap_eV": 2.77, "band_gap_with_spin_orbit_eV": 2.75, "least_direct_gap_with_spin_orbit_eV": 2.75}, "structure": {"cell": {"a": 8.903, "c": 20.926}, "sites": [["Ca", "6a", 0, 0, 0.0086], ["Bi", "6a", 0, 0, 0.1725], ["Ti", "6a", 0, 0, 0.3504], ["P", "18b", 0.0192, 0.35, 0.4172], ["O", "18b", 0.0164, 0.1748, 0.4206], ["O", "18b", 0.0696, 0.4209, 0.3504], ["O", "18b", 0.1543, 0.4938, 0.7612], ["O", "18b", 0.1549, 0.4757, 0.4685]], "relaxed_in": "r²SCAN", "starting_structure": "a calculated one from the Materials Project"}, "ground_state": {"method": "r²SCAN", "program": "dft", "energy_above_hull_meV_per_atom": 93, "band_gap_eV": 1.85, "band_gap_with_spin_orbit_eV": 1.83, "magnetic_order": "none"}, "notes_on_the_results": {"notes": ["The conduction bands are as low at the zone-boundary point k = (0, 0.5, 1), to within 0.01 eV.", "The remaining notes are on the crystal's structure and ground state.", "The crystal's relaxation moved far from the starting structure."]}, "run_times": {"this_property": ["HSE06 single point with band energies (36 atoms, 3×3×3 k-mesh, bands at 2 k-points): 2.9 min on 16 vCPUs (AMD EPYC).", "HSE06 single point (36 atoms, 2×2×2 k-mesh): 30 s on 16 vCPUs (AMD EPYC).", "HSE06+SOC single point (36 atoms, 2×2×2 k-mesh): 7.3 min on 16 vCPUs (AMD EPYC).", "Together these used 2.8 vCPU-hours."]}}